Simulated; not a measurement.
{"formula": "MnO", "space_group": "R-3m", "property": "the elastic constants, and the bulk, shear and Young's moduli", "method": {"name": "small strains, starting from the crystal as relaxed in vdW-DF-cx", "program": "VASP 6.6.1", "run_in": "vdW-DF-cx", "as_run": ["VASP strained the relaxed crystal, in vdW-DF-cx."], "by_quantity": ["elastic constant C₁₁, elastic constant C₁₂, elastic constant C₁₃, elastic constant C₃₃, elastic constant C₄₄, elastic constant C₆₆: vdW-DF-cx; in the listed cell's axes, as a mean over any domains of the calculated R-3m structure"], "in_general": "The cell is strained slightly along each independent direction, its atoms are relaxed, and the elastic constants are read from the stresses, in the ground state's own method and magnetic order. The moduli are Hill's means for a dense polycrystal at 0 K. They say how a perfect crystal gives at first, and nothing of when it yields or breaks. Our DFT code, VASP or ABINIT gives the forces and stresses, and our own scripts fit the constants to them. Outside our DFT code they also relax the atoms, and they correct VASP's stress for its cutoff."}, "notes": ["VASP strained the relaxed crystal, in vdW-DF-cx."], "values": {"bulk_modulus_in_GPa": 157, "shear_modulus_in_GPa": 51, "Young's_modulus_in_GPa": 137}, "structure": {"cell": {"a": 3.153, "c": 7.337}, "sites": [["Mn", "3a", 0, 0, 0], ["O", "3b", 0, 0, 0.5]], "relaxed_in": "vdW-DF-cx", "starting_structure": "a measured one from the Crystallography Open Database"}, "notes_on_the_results": {"notes": ["Elastic constants in GPa (atoms relaxed under strains of about 1%, x along a and y in the plane of a and b): C₁₁ = 258, C₁₂ = 138, C₁₃ = 112, C₃₃ = 198, C₄₄ = 41.0, C₁₄ = 7.0.", "A polycrystal, by Hill's mean: bulk modulus 157 GPa, shear modulus 50.5 GPa, Young's modulus 137 GPa, Poisson's ratio 0.35."]}, "run_times": {"this_calculation": ["The learned potential PET-OMat, finite-difference Hessian to precondition DFT's relaxation, 5 runs (4 atoms): 2 s each on 4 vCPUs (AMD EPYC), summing to 10 s.", "VASP, vdW-DF-cx relaxation in a fixed cell for the elastic constants, 5 runs (4 atoms, 500 k-points, spin-polarised, 1 step): 44 s to 1.7 min each on 16 vCPUs, summing to 6.4 min.", "Together these used 1.7 vCPU-hours."]}}